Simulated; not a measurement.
{"formula": "C8H12O6P2", "space_group": "P2_1/c", "property": "refractive index and optical absorption", "method": {"name": "r²SCAN+rVV10 by independent particles, moved to HSE06's gap, without excitons, local fields, phonons or spin–orbit coupling", "program": "dft", "known_error": "In our tests on three crystals of molecules or rare-gas atoms the refractive index was 6 to 9% too high, partly because their relaxed cells are denser than the measured ones."}, "notes": ["Local fields, which are strong in a molecule or a molecular ion, would lower the index most along its bonds, and can halve the birefringence, though they hardly changed a carbonate's.", "The onsets rest on HSE06's gap, which is too narrow in such crystals, and leave out excitons, which lower a real edge and so take back much of that error, or reverse it. In our two tests, that gap lay 0.3 and 0.4 eV above the measured edge of absorption.", "The remaining notes are on the crystal's structure and ground state.", "In a crystal of molecules, the gap in r²SCAN+rVV10 was typically 35 to 45% narrower than by G₀W₀ in our tests."], "values": {"refractive_index_at_long_wavelengths": 1.68, "electronic_permittivity": 2.83, "refractive_index_at_589_nm": 1.71, "refractive_index_at_589_nm_by_polarisation": {"at 48° from c": 1.64, "along b": 1.67, "at 18° from a": 1.81}, "birefringence_at_long_wavelengths": 0.152, "birefringence_at_589_nm": 0.17, "abbe_number": 33, "onset_of_direct_absorption_at_1_per_μm_eV": 5.54, "onset_above_band_gap_eV": 0.04, "onset_of_direct_absorption_at_10_per_μm_eV": 5.54, "direct_absorption_at_589_nm_per_μm": 0, "efficiency_of_an_ideal_solar_cell_0.5_μm_thick_by_direct_absorption_percent": 0.0}, "structure": {"cell": {"a": 8.469, "b": 7.557, "c": 9.314, "beta": 119.47}, "sites": [["C", "4e", 0.0803, 0.1346, 0.1147], ["C", "4e", 0.0838, 0.5635, 0.412], ["C", "4e", 0.1633, 0.0719, 0.0279], ["C", "4e", 0.1759, 0.6337, 0.3206], ["H", "4e", 0.0822, 0.7075, 0.2102], ["H", "4e", 0.145, 0.2385, 0.2054], ["H", "4e", 0.2353, 0.5275, 0.283], ["H", "4e", 0.2913, 0.1285, 0.051], ["H", "4e", 0.3656, 0.0318, 0.5479], ["H", "4e", 0.4679, 0.6755, 0.6996], ["P", "4e", 0.3613, 0.7231, 0.9466], ["O", "4e", 0.2753, 0.5668, -0.0049], ["O", "4e", 0.4649, 0.6637, 0.8623], ["O", "4e", 0.4973, 0.6763, 0.607]], "relaxed_in": "r²SCAN+rVV10", "starting_structure": "a measured one from the Crystallography Open Database"}, "ground_state": {"method": "r²SCAN+rVV10", "program": "dft", "energy_above_hull_meV_per_atom": 65, "magnetic_order": "none"}, "notes_on_the_results": {"notes": ["Every transition is moved up by 0.80 eV, which makes the least direct gap 5.54 eV, as in HSE06. The band gap in HSE06 is 5.51 eV, and without phonons nothing is absorbed between the two.", "The transition across r²SCAN+rVV10's least direct gap, at Γ, is allowed: its Kane energy 2|p|²/m is 1.10 eV, as a mean over polarisations. That is summed over the 2 transitions within about 0.03 eV of the lowest.", "Up to 13 eV, the mean ε₂, smoothed by 0.1 eV, has peaks of 6.2 at 5.7 eV, 4.8 at 6.1 eV and 0.51 at 7.6 eV."]}, "run_times": {"this_property": ["HSE06 single point with band energies (56 atoms, 18 k-points, bands at 9 k-points): 36 s on 16 vCPUs (Intel Xeon).", "r²SCAN+rVV10 single point with independent-particle optics (56 atoms, 36 k-points, 18-point k-mesh for the optics, 220 bands, k·p interpolation between the k-points): 24 s on 16 vCPUs (Intel Xeon).", "r²SCAN+rVV10 single point with independent-particle optics (56 atoms, 36 k-points, 1 k-point for the optics, 89 empty bands): 20 s on 16 vCPUs (AMD EPYC).", "Together these used 21 vCPU-minutes."]}}